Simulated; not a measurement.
{"formula": "BaBi2F11", "space_group": "Ibam", "property": "relaxed structure and formation energy", "method": {"name": "r²SCAN", "program": "dft", "known_error": "On oxides and halides in our tests, it missed measured formation enthalpies by 0.07 eV per atom and volumes by 1% on average. Its competing phases and elements may have used any of our builds. Put on one zero, their energies agreed within 0.13 meV per atom in nine of ten, but about one magnetic run in fifty ended in another state."}, "notes": ["A learned potential took the relaxation's first steps, and DFT finished it. No distortion of lower symmetry was looked for, except any that an order of spins or orbitals brings, so the crystal may be unstable against one.", "The hull is built from a list of measured and predicted phases of these elements, in the same method. Most of those were relaxed by a learned potential and then loosely by DFT, which in a few left the potential's cell as it was.", "Without spin–orbit coupling, which lowers free atoms of Tl, Pb, Bi and Po, the cohesive energy is too high.", "The states at the Fermi level are averaged over about 0.1 eV.", "A label such as F1 counts that element's sites, in the structure's order.", "The formation energy is relative to bcc Ba, rhombohedral Bi and F₂ molecules.", "Our list of phases has no other structure of this formula, so none was compared."], "caution": "Some of these results are doubtful; see the notes after them.", "structure": {"cell": {"a": 8.147, "b": 10.516, "c": 12.142}, "sites": [["Ba", "4a", 0, 0, 0.25], ["Bi", "8j", 0.1359, 0.3202, 0], ["F", "4d", 0.5, 0, 0], ["F", "8j", 0.1338, 0.7178, 0], ["F", "16k", 0.1002, 0.1935, 0.1273], ["F", "16k", 0.2435, 0.0755, 0.3808]], "relaxed_in": "r²SCAN", "before_relaxation": {"source": "a calculated one from the Alexandria database", "space_group": "Ibam", "cell": {"a": 8.265, "b": 10.692, "c": 12.269}, "sites": [["Ba", "4a", 0, 0, 0.25], ["Bi", "8j", 0.136, 0.3203, 0], ["F", "4d", 0.5, 0, 0], ["F", "8j", 0.1335, 0.7168, 0], ["F", "16k", 0.1002, 0.1935, 0.1287], ["F", "16k", 0.2444, 0.0751, 0.3791]]}}, "values": {"formation_energy_eV_per_atom": -2.532, "energy_above_hull_meV_per_atom": null, "cohesive_energy_eV_per_atom": 3.69, "band_gap_eV": 0.0, "states_at_fermi_level_per_eV_per_atom": 0.25, "unenhanced_sommerfeld_coefficient_mJ_per_K2_per_mol_of_atoms": 0.58, "density_g_per_cm3": 4.88, "volume_Å3_per_atom": 18.58, "magnetic_order": "none", "formation_energy_with_spin_orbit_eV_per_atom": -2.452, "band_gap_with_spin_orbit_eV": 0.0, "states_at_fermi_level_with_spin_orbit_per_eV_per_atom": 0.25, "dimensions_of_bonding": 3, "is_polar": false, "nearest_neighbours_Å": {"Bi–F": 2.06, "Ba–F": 2.65}, "neighbours": {"Ba": "8 F (4 at 2.65 and 4 at 2.66 Å) [BaF₈ square antiprism]", "Bi": "7 F at 2.06 to 2.23 Å", "F1": "2 Bi at 2.19 Å (180° apart)", "F2": "2 Bi at 2.16 and 2.23 Å (160° apart)", "F3": "1 Bi at 2.06 Å and 1 Ba at 2.65 Å", "F4": "1 Bi at 2.07 Å and 1 Ba at 2.66 Å"}, "lowest_mixture_of_other_formulas": null, "energy_above_that_mixture_meV_per_atom": null}, "notes_on_the_results": {"notes": ["The values with spin–orbit coupling rest on a further run, with no atom moved. All the others leave it out. In our tests on four compounds of Pb, formation energies lay 0.12 eV per atom below measured enthalpies on average without the coupling, and 0.03 below with it. The coupling's change in the states at the Fermi level is only rough, above all near a band's edge, since its tetrahedra aren't corrected for the bands' curvature.", "Through its 8 F, Ba shares corners with 8 Bi. Through its 7 F, Bi shares corners with 4 Ba and 3 Bi.", "No moments survive from a start with parallel spins.", "Its Fermi level lies about 0.6 eV above a gap of about 1.7 eV, with 2 electrons between them for every 28 atoms.", "By the formula's charges, its Bi has a partly filled s shell, so in the real crystal those ions may split into two valences and open a gap. In our tests BaBiO₃, SrBiO₃ and BiO₂ were metals with one Bi site, but had gaps in lower forms with two."]}, "run_times": {"relaxation_and_ground_state": ["The learned potential PET-MAD, first guess at the structure, which DFT may not use (28 atoms): 12 s on 4 vCPUs (Intel Xeon).", "r²SCAN single point, 3 runs (28 atoms): from 12 s (3×3×3 k-mesh, spin-polarised) to 21 s (192 k-points) on 16 vCPUs (AMD EPYC), summing to 45 s.", "r²SCAN single point (28 atoms, 45 k-points, light settings): 17 s on 4 vCPUs (AMD EPYC).", "r²SCAN relaxation (28 atoms, 75 k-points, 6 steps): 19 s on 16 vCPUs (AMD EPYC).", "r²SCAN single point with band energies (28 atoms, 96 k-points, bands at 72 k-points): 24 s on 16 vCPUs (AMD EPYC).", "r²SCAN single point with density of states (28 atoms, 45 k-points, 360-point k-mesh for the density of states): 27 s on 16 vCPUs (AMD EPYC).", "r²SCAN+SOC single point with density of states (28 atoms, 45 k-points, 360-point k-mesh for the density of states): 7.5 min on 16 vCPUs (AMD EPYC).", "Together these used 2.5 vCPU-hours."]}}